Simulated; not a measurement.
{"formula": "NaSnVO5", "space_group": "C2/c", "property": "electric field gradients and quadrupole couplings", "method": {"name": "r²SCAN", "program": "dft", "known_error": "In our tests on 74 crystals, 83 quadrupole couplings of various elements lay typically 10% from the measured ones, and within 25% four times in five, though small ones can be far off."}, "notes": ["The gradients are for atoms at rest. Vzz is the tensor's principal value of largest size. A coupling is the size of eQVzz/h, for the isotope's tabulated quadrupole moment Q (Stone, IAEA, INDC(NDS)-0833, 2021). A site's number counts its element's sites in the structure's order.", "Spin–orbit coupling is left out, which can move the gradients at and beside Sn. In our tests it moved some heavy elements' by next to nothing, and Bi's in Bi₂Se₃ by over half.", "The remaining notes are on the crystal's structure and ground state.", "In a chromate or an alkali metal's vanadate, the gap in r²SCAN can be too wide, as four were by 15 to 23% in our tests."], "caution": "Some of these results are doubtful; see the notes after them.", "values": {"sites": {"Na": {"Vzz_1e21_V_per_m2": 1.47, "asymmetry": 0.98, "isotope": "23Na", "quadrupole_coupling_size_MHz": 3.7, "highest_NQR_line_MHz": 2.13}, "Sn": {"Vzz_1e21_V_per_m2": -21.0, "asymmetry": 0.06}, "V": {"Vzz_1e21_V_per_m2": -2.23, "asymmetry": 0.83, "isotope": "51V", "quadrupole_coupling_size_MHz": 2.8, "highest_NQR_line_MHz": 0.557}, "O1": {"Vzz_1e21_V_per_m2": 11.0, "asymmetry": 0.66, "isotope": "17O", "quadrupole_coupling_size_MHz": 6.83, "highest_NQR_line_MHz": 1.91}, "O2": {"Vzz_1e21_V_per_m2": 4.56, "asymmetry": 0.41, "isotope": "17O", "quadrupole_coupling_size_MHz": 2.82, "highest_NQR_line_MHz": 0.821}, "O3": {"Vzz_1e21_V_per_m2": 5.18, "asymmetry": 0.16, "isotope": "17O", "quadrupole_coupling_size_MHz": 3.21, "highest_NQR_line_MHz": 0.957}}}, "structure": {"cell": {"a": 6.953, "b": 9.09, "c": 7.266, "beta": 113.26}, "sites": [["Na", "4e", 0, 0.3285, 0.25], ["Sn", "4a", 0, 0, 0], ["V", "4e", 0, 0.677, 0.25], ["O", "4e", 0, 0.0811, 0.25], ["O", "8f", 0.103, 0.2108, 0.6227], ["O", "8f", 0.1857, 0.4361, 0.9133]], "relaxed_in": "r²SCAN", "starting_structure": "a calculated one from the Alexandria database"}, "ground_state": {"method": "r²SCAN", "program": "dft", "energy_above_hull_meV_per_atom": 21, "magnetic_order": "none"}, "notes_on_the_results": {"notes": ["Where the asymmetry is near 1, Vzz's sign and axis say little."]}, "run_times": {"this_property": ["r²SCAN single point with electric field gradients (16 atoms, 175 k-points): 8 s on 16 vCPUs (Intel Xeon)."]}}